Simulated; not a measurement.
{"formula": "Tl6MnBr8", "space_group": "Fm-3m", "property": "Bader charges", "method": {"name": "r²SCAN+U+rVV10 (U = 1.7 eV on Mn), with Bader's analysis of the density", "program": "our DFT code", "known_error": "In our tests on over 100 crystals, our DFT code's and VASP's mean charges of an element differed by 0.01 e in the median, and by about 0.3 e at most, in perchlorates, where our DFT code's match a calculation with all the electrons."}, "notes": ["A Bader charge is not an oxidation state: in a salt it's usually smaller, and in an alloy it also counts how the atoms share the space.", "Our own script averages the atoms' charges, and gives any maximum of the density on a bond between two like atoms of a non-metal or metalloid to those atoms.", "The values leave out spin–orbit coupling.", "The remaining notes are on the crystal's structure and ground state.", "In our tests on five chlorides and bromides, the gap in r²SCAN with a U was up to 1.5 eV too narrow.", "With spin–orbit coupling a gap in r²SCAN+U+rVV10 is usually too narrow, so it needn't be nearer the real one than the gap without.", "r²SCAN+U+rVV10 can choose the wrong magnetic order, or give one to a crystal that really has none."], "caution": "The crystal's structure or ground state is in some doubt; see the notes after the results.", "structure": {"cell": {"a": 13.055}, "sites": [["Tl", "24d", 0, 0.25, 0.25], ["Mn", "4a", 0, 0, 0], ["Br", "8c", 0.25, 0.25, 0.25], ["Br", "24e", 0.2095, 0, 0]], "relaxed_in": "r²SCAN+U+rVV10 (U = 1.7 eV on Mn)", "starting_structure": "a calculated one, made by putting other elements into a structure from the Materials Project or the Crystallography Open Database and relaxing it with the learned potential PET-OMat"}, "values": {"mean_charges_e": {"Tl": 0.68, "Mn": 1.37, "Br": -0.68}, "mean_basin_volumes_Å3": {"Tl": 33.0, "Mn": 12.7, "Br": 37.5}}, "ground_state": {"method": "r²SCAN+U+rVV10", "program": "our DFT code", "energy_above_hull_meV_per_atom": 55, "magnetic_order": "antiferromagnetic", "kind_of_order_is_decided_in_this_method": false}, "notes_on_the_results": {"notes": ["The basins leave out 8% of the cell, where the density is under 0.001 electrons per bohr³.", "The remaining notes are on the crystal's structure and ground state.", "The magnetic order is undecided, since the lowest states are too close to rank with confidence. The spins lie 9.2 Å or more apart and hardly couple, so they would be paramagnetic at all but the lowest temperatures.", "The gap depends on the order: in r²SCAN+U+rVV10 and on the same k-points, another state, with a net moment of 5.0 μB per formula unit, has a gap that is 0.06 eV narrower.", "The ground state's band edges weren't searched for again with spin–orbit coupling, so its gap with that may be too wide."]}, "run_times": {"this_property": ["Our DFT code, r²SCAN+U+rVV10 single point with Bader charges (30 atoms, 32 k-points, spin-polarised): 45 s on 16 vCPUs (AMD EPYC)."]}}